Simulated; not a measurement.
{"formula": "SrYAgBr6", "space_group": "P-31c", "property": "band gap", "method": {"name": "HSE06, without phonons or spin–orbit coupling, but for the values that name the coupling", "program": "dft"}, "notes": ["HSE06's band edges were sought on its k-mesh, at points where the ground state's bands lie at or near their edges, and where its own levels pointed to a narrower gap. So a place that symmetry doesn't fix is usually taken from those bands, and is only rough.", "Coordinates of k are in the reciprocal axes of the conventional cell."], "values": {"band_gap_eV": 4.68, "gap_type": "indirect", "valence_top_at": "near k = (0.33, 0.33, 0.42)", "conduction_bottom_at": "Γ", "least_direct_gap_eV": 4.74, "least_direct_gap_at": "Γ", "band_gap_with_spin_orbit_eV": 4.65}, "structure": {"cell": {"a": 7.145, "c": 13.263}, "sites": [["Ag", "2c", "1/3", "2/3", 0.25], ["Sr", "2b", 0, 0, 0], ["Y", "2d", "2/3", "1/3", 0.25], ["Br", "12i", 0.0067, 0.3562, 0.6279]], "relaxed_in": "r²SCAN+rVV10", "starting_structure": "a calculated one from the Alexandria database"}, "ground_state": {"method": "r²SCAN+rVV10", "program": "dft", "energy_above_hull_meV_per_atom": 32, "band_gap_eV": 3.78, "magnetic_order": "none"}, "notes_on_the_results": {"notes": ["The gap with spin–orbit coupling is HSE06's, less the 0.03 eV that the coupling takes from the gap in r²SCAN on this structure."], "on_the_method": {"known_error": "In our tests on ten ionic halides to which it gave 4 to 6 eV, HSE06 was 1.1 to 2.6 eV narrower than the measured band gap."}}, "run_times": {"this_property": ["HSE06 single point with band energies (18 atoms, 12 k-points, bands at 4 k-points): 43 s on 16 vCPUs (Intel Xeon).", "r²SCAN single point, 2 runs (18 atoms): 21 s (32 k-points) and 31 s (75 k-points) on 4 vCPUs (Intel Xeon).", "r²SCAN single point with band energies, 2 runs (18 atoms, 32 k-points): 7 s (bands at 26 k-points) and 12 s (bands at 20 k-points) on 16 vCPUs (Intel Xeon).", "r²SCAN single point with band energies (18 atoms, 32 k-points, bands at 6 k-points): 16 s on 4 vCPUs (Intel Xeon).", "r²SCAN+SOC single point with band energies (18 atoms, 32 k-points, with a search for the band edges over many further k-points): 29 s on 16 vCPUs (Intel Xeon).", "Together these used 29 vCPU-minutes.", "Of these, the runs added for a study of the band edges with spin–orbit coupling (methods run: r²SCAN, r²SCAN+SOC) used 17 vCPU-minutes.", "A calculation may also rest on runs that weren't added for it."]}}